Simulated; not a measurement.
{"formula": "LaSe2", "space_group": "P2_1/c", "property": "point defect", "of": {"defect": "Cl on Se's site", "site": ["Se", "4e", 0.1344, 0.7418, 0.1253]}, "method": {"name": "r²SCAN+rVV10 supercell at one k-point, searched from several starting structures in PBEsol, corrected for its size, and set against HSE06's band edges", "program": "VASP 6.6.1, with our DFT code for the band edges and the permittivity, and pydefect 0.10.1 for the correction", "known_error": "Twenty donors' levels were 0.15 eV from measured ones on average, but the seven deeper than 0.1 eV were 0.4 off and the worst 1.4; formation energies were 0.5 eV off for Schottky and Frenkel pairs, nearly all in halides, and a like calculation of neutral oxygen vacancies was 0.8 eV off."}, "notes": ["Cl₂ is taken as no richer than at 1000 K and 1 bar, and all else is at 0 K.", "Only the nearest neighbours are listed, so longer bonds may be left out."], "caution": "Some of these results are doubtful; see the notes after them.", "values": {"host_band_gap_eV": 0.68, "stable_charges": [1, 0], "further_charges_may_be_stable": true, "transition_levels": [{"charges": "+1/0", "above_valence_band_eV": 0.67, "below_conduction_band_eV": 0.01, "kind": "shallow donor"}], "formation_energy_with_fermi_level_at_valence_band_top_eV": {"+1": 0.4, "0": 1.06}, "formation_energy_with_fermi_level_in_mid_gap_eV": 0.74, "growth_for_these_energies": {"favours_the_defect": "most", "chemical_potentials_from_elements_at_0_K_eV": {"Cl": -1.95, "Se": -0.24}, "in_equilibrium_with": ["solid LaSeCl from the Materials Project"]}}, "structure": {"cell": {"a": 8.585, "b": 4.262, "c": 8.516, "beta": 90.16}, "sites": [["La", "4e", 0.2236, 0.2211, 0.3727], ["Se", "4e", 0.1344, 0.7418, 0.1253], ["Se", "4e", 0.4978, 0.6762, 0.384]], "relaxed_in": "r²SCAN+rVV10", "starting_structure": "a calculated one from the Materials Project"}, "ground_state": {"method": "r²SCAN+rVV10", "program": "our DFT code", "energy_above_hull_meV_per_atom": 0, "magnetic_order": "none"}, "notes_on_the_results": {"notes": ["Charges from +1 to −1 were calculated, in a supercell of 48 atoms whose images lie 12.0 Å apart. There, at one mean-value k-point, away from Γ, VASP relaxed nine defect structures with PBEsol, and then, with r²SCAN+rVV10, the best at each charge that the defect held. A relaxation stops, often at its first step in the second functional, once it is predicted to gain under 4 meV more in the first or 8 meV in the second, and that gain is counted. One that runs out of steps may have up to 50 meV left. The size correction (after Kumagai and Oba) uses a static permittivity of 17 to 41 by axis. Of two sites it is on the one that is lowest at a charge of +1, by 0.02 eV in PBEsol. Its other charges were started only there, and on another site its levels may differ.", "Aligned by the mean electrostatic potential, HSE06's valence-band top lies 0.18 eV below r²SCAN+rVV10's, and its conduction-band bottom 0.05 eV above r²SCAN+rVV10's, whose gap is 0.44 eV with the supercell's settings. Unless it is said below, a deep level stays put while those edges move, so its depth changes by that edge's shift.", "The level (+1/0) is shallow: no deeper state of its electron was found by a search that began in PBEsol, and a hydrogen-like model with a calculated band mass of 0.41 free-electron masses binds it by under 0.01 eV.", "At a charge of +1, it has 5 La at 3.07 to 3.35 Å and 5 Se at 3.65 to 3.75 Å, where Se had 5 La at 3.02 to 3.23 Å and 5 Se at 3.66 to 3.80 Å.", "Much of the conduction-band bottom lies on La, whose 4f levels r²SCAN+rVV10 misplaces, so the defect's levels are less sure than usual. At a charge of −1 the extra electrons spread widely from each of the search's usual starting structures that settled in PBEsol, whose conduction band lies too low. So four distorted starting structures were relaxed again at a k-point where that band lies 0.13 eV higher. None gave a settled structure with those electrons localised in the gap. A DX centre isn't ruled out.", "The remaining notes are on the crystal's structure and ground state.", "In r²SCAN+rVV10, a gap as narrow as this crystal's is often half the real one, or less."]}, "run_times": {"this_property": ["Our DFT code, r²SCAN single point, 2 runs (12 atoms): 10 s (36 k-points) and 18 s (108 k-points) on 4 vCPUs (AMD EPYC).", "Our DFT code, r²SCAN single point with band energies (12 atoms, 72 k-points, bands at 147 k-points): 20 s on 16 vCPUs (AMD EPYC).", "Our DFT code, r²SCAN single point with band energies, 3 runs (12 atoms, 72 k-points): from 13 s (bands at 4 k-points) to 19 s (bands at 31 k-points) on 4 vCPUs (AMD EPYC), summing to 49 s.", "Our DFT code, HSE06 single point with band energies (12 atoms, 72 k-points, bands at 2 k-points): 6.6 min on 16 vCPUs (AMD EPYC).", "Our DFT code, r²SCAN DFPT Γ-point phonons, permittivity and Born charges with their ground state (12 atoms, 72 k-points, 270-point k-mesh for the density and further k-points of its own for the field's response): 4.4 min on 16 vCPUs (AMD EPYC).", "pydefect, finite-size charge corrections, 8 runs: 2 s each on 4 vCPUs (AMD EPYC), summing to 16 s.", "Its runs, timed or not, include those on the perfect crystal, and any on an element, but not those behind its hull of competing phases."]}}